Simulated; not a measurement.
{"formula": "MgNb4O10", "space_group": "P1", "property": "orbital make-up of the electronic states", "method": {"name": "r²SCAN, with Löwdin's projections of the states", "program": "our DFT code", "known_error": "In our tests on 61 crystals, our DFT code and VASP agreed within 0.05 eV on a centre and 1 point on a share nine times in ten, but another choice of orbitals often changes a share by 10 to 60% of itself, and typically moves a centre by 0.1 eV, or by 0.3 for an early metal's d and 0.7 for a metal's p."}, "notes": ["Our DFT code projects the states on free atoms' orbitals, made orthogonal by Löwdin's method, and our own script averages over energy, so counts and shares are approximate.", "A shell's centre is the mean energy of the middle 80% of its filled states, over all its element's atoms, and its marks are the means around their 10% and 90% points. Its count includes its share of the bonds, so a formally empty shell has one too.", "What a shell has below the lowest energy that is counted, as in the 2s bands of N, O and F, is left out, so its count can be short.", "Energies are from the valence-band top, and states are counted down to −12 eV. A shell may have gaps between its marks, so its centre is a mean and needn't be a level. Weight in a distant band can pull a mark far out, and the centre too.", "The shares of the highest filled and the lowest empty state are means over any states that are degenerate with them. Those within 0.3 eV can differ, since a flatter band nearby can outweigh that state.", "The rest of the states lies in shells that aren't named, such as most elements' outer s, or in no orbital, as between the atoms. Most metals' empty p shells aren't projected on, so their neighbours' counts and shares take in part of that weight."], "caution": "The crystal's structure or ground state is in some doubt; see the notes after the results.", "structure": {"cell": {"a": 5.039, "b": 5.611, "c": 6.912, "alpha": 76.69, "beta": 69.39, "gamma": 89.98}, "sites": [["Mg", "1a", 0, 0, 0], ["Nb", "1a", 0.1622, 0.4451, 0.622], ["Nb", "1a", 0.3569, 0.8457, 0.2815], ["Nb", "1a", 0.6344, 0.9206, 0.6842], ["Nb", "1a", 0.8945, 0.3805, 0.2152], ["O", "1a", 0.0092, 0.7988, 0.5482], ["O", "1a", 0.1009, 0.6856, 0.152], ["O", "1a", 0.1836, 0.1492, 0.1722], ["O", "1a", 0.3173, 0.1258, 0.7225], ["O", "1a", 0.4191, 0.6434, 0.7139], ["O", "1a", 0.5061, 0.4953, 0.3418], ["O", "1a", 0.6364, 0.0183, 0.3372], ["O", "1a", 0.6566, 0.893, 0.9549], ["O", "1a", 0.8968, 0.2857, 0.5336], ["O", "1a", 0.8963, 0.3755, 0.9439]], "relaxed_in": "r²SCAN", "starting_structure": "a calculated one from the Materials Project"}, "values": {"filled_shells": {"Nb 4d": {"electrons_per_atom": 2.7, "centre_eV": -5.51, "lower_mark_eV": -7.5, "upper_mark_eV": -0.7}, "O 2p": {"electrons_per_atom": 4.9, "centre_eV": -4.96, "lower_mark_eV": -7.2, "upper_mark_eV": -3.2}}, "shares_within_0.3_eV_of_the_valence_band_top_percent": {"Nb 4d": 80, "O 2p": 17, "the rest": 3}, "shares_within_0.3_eV_of_the_conduction_band_bottom_percent": {"Nb 4d": 83, "O 2p": 14, "the rest": 3}, "shares_of_the_highest_filled_state_percent": {"Nb 4d": 74, "O 2p": 23, "the rest": 3}, "shares_of_the_lowest_empty_state_percent": {"Nb 4d": 88, "O 2p": 10, "the rest": 2}}, "ground_state": {"method": "r²SCAN", "program": "our DFT code", "energy_above_hull_meV_per_atom": 73, "magnetic_order": "none"}, "notes_on_the_results": {"notes": ["The remaining notes are on the crystal's structure and ground state.", "Learned potentials relaxed some other structures of this formula and put them higher, and DFT didn't calculate them, so one may still be lower.", "At its size, the gap in r²SCAN is typically 20 to 40% too narrow, by our tests, and can be under half the real one."]}, "run_times": {"this_property": ["Our DFT code, r²SCAN single point with density of states (15 atoms, 180 k-points, 1,080-point k-mesh for the density of states): 67 s on 16 vCPUs (AMD EPYC)."]}}